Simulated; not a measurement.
{"formula": "La2GeRuO8", "space_group": "C2", "property": "infrared spectrum", "method": {"name": "r²SCAN, from the harmonic vibrations at Γ and the Born charges, with those charges from Berry phases, and with the electronic permittivity in HSE06", "program": "dft", "known_error": "In our tests of r²SCAN on 200 measured infrared and Raman lines of 41 crystals, half of the frequencies were within 1.6% and nine in ten within 7%, soft ones worst, but no intensity was compared with a measurement; none of those tests was on a magnet."}, "notes": ["In our tests HSE06's electronic permittivity was 5% below the measured one in MnO, and 7 to 25% below PBEsol+U's in four oxides.", "By symmetry, the optical modes are 15A + 18B, seen in both Raman and infrared spectra.", "Only a few kinds of bond are examined in naming a mode's motion, so it may also stretch others.", "The lines are at their harmonic, transverse frequencies, and a negative one is imaginary. Stability away from Γ wasn't calculated. Intensities are areas, averaged over directions and for a mole of the formula as it's written. A relative one has the largest as 100. Brackets give the direction of the field that is absorbed. Only the main shares of the kinetic energy are given.", "The remaining notes are on the crystal's structure and ground state.", "r²SCAN can choose the wrong magnetic order, or give one to a crystal that really has none."], "caution": "Some of these results are doubtful; see the notes after them.", "values": {"infrared_active_lines": 33, "strongest_line_cm-1": null, "as_calculated_for_the_unstable_structure": {"strongest_line_cm-1": 621, "its_intensity_km_per_mol": 1753, "total_intensity_km_per_mol": 12185, "highest_polar_longitudinal_frequency_cm-1": 810, "lines": [{"frequency_cm-1": -66, "symmetry": "B (⊥ b)", "relative_intensity": 65, "raman_active": true, "kinetic_energy": "O 58%, La 21%, Ru 16%"}, {"frequency_cm-1": 104, "symmetry": "B (⊥ b)", "relative_intensity": 2, "raman_active": true, "kinetic_energy": "La 91%"}, {"frequency_cm-1": 125, "symmetry": "A (∥ b)", "relative_intensity": 1, "raman_active": true, "kinetic_energy": "La 49%, Ru 31%, O 16%"}, {"frequency_cm-1": 126, "symmetry": "B (⊥ b)", "relative_intensity": 9, "raman_active": true, "kinetic_energy": "La 48%, O 38%"}, {"frequency_cm-1": 139, "symmetry": "B (⊥ b)", "relative_intensity": 8, "raman_active": true, "kinetic_energy": "O 51%, Ru 25%, La 21%"}, {"frequency_cm-1": 147, "symmetry": "B (⊥ b)", "relative_intensity": 25, "raman_active": true, "kinetic_energy": "La 57%, O 31%"}, {"frequency_cm-1": 157, "symmetry": "A (∥ b)", "relative_intensity": 16, "raman_active": true, "kinetic_energy": "La 55%, Ge 24%, O 15%"}, {"frequency_cm-1": 186, "symmetry": "B (⊥ b)", "relative_intensity": 4, "raman_active": true, "kinetic_energy": "O 48%, Ge 34%"}, {"frequency_cm-1": 196, "symmetry": "A (∥ b)", "relative_intensity": 3, "raman_active": true, "kinetic_energy": "La 42%, O 25%, Ge 21%"}, {"frequency_cm-1": 205, "symmetry": "B (⊥ b)", "relative_intensity": 6, "raman_active": true, "kinetic_energy": "O 44%, La 22%, Ru 19%"}, {"frequency_cm-1": 223, "symmetry": "A (∥ b)", "relative_intensity": 0, "raman_active": true, "kinetic_energy": "O 93%"}, {"frequency_cm-1": 228, "symmetry": "B (⊥ b)", "relative_intensity": 4, "raman_active": true, "kinetic_energy": "O 43%, La 24%, Ge 17%"}, {"frequency_cm-1": 239, "symmetry": "A (∥ b)", "relative_intensity": 15, "raman_active": true, "kinetic_energy": "O 96%"}, {"frequency_cm-1": 275, "symmetry": "B (⊥ b)", "relative_intensity": 1, "raman_active": true, "kinetic_energy": "O 83%"}, {"frequency_cm-1": 282, "symmetry": "A (∥ b)", "relative_intensity": 9, "raman_active": true, "kinetic_energy": "O 88%"}, {"frequency_cm-1": 299, "symmetry": "B (⊥ b)", "relative_intensity": 35, "raman_active": true, "kinetic_energy": "O 88%"}, {"frequency_cm-1": 319, "symmetry": "B (⊥ b)", "relative_intensity": 10, "raman_active": true, "kinetic_energy": "O 75%, Ru 18%"}, {"frequency_cm-1": 330, "symmetry": "A (∥ b)", "relative_intensity": 3, "raman_active": true, "kinetic_energy": "O 96%"}, {"frequency_cm-1": 336, "symmetry": "B (⊥ b)", "relative_intensity": 39, "raman_active": true, "kinetic_energy": "O 75%, Ge 24%"}, {"frequency_cm-1": 338, "symmetry": "A (∥ b)", "relative_intensity": 0, "raman_active": true, "kinetic_energy": "O 99%"}, {"frequency_cm-1": 367, "symmetry": "B (⊥ b)", "relative_intensity": 6, "raman_active": true, "kinetic_energy": "O 83%"}, {"frequency_cm-1": 384, "symmetry": "B (⊥ b)", "relative_intensity": 3, "raman_active": true, "kinetic_energy": "O 96%"}, {"frequency_cm-1": 415, "symmetry": "A (∥ b)", "relative_intensity": 48, "raman_active": true, "kinetic_energy": "O 86%"}, {"frequency_cm-1": 425, "symmetry": "A (∥ b)", "relative_intensity": 0, "raman_active": true, "kinetic_energy": "O 95%"}, {"frequency_cm-1": 479, "symmetry": "A (∥ b)", "relative_intensity": 0, "raman_active": true, "kinetic_energy": "O 100%"}, {"frequency_cm-1": 621, "symmetry": "B (⊥ b)", "relative_intensity": 100, "raman_active": true, "kinetic_energy": "O 91%", "motion": "stretches Ru–O"}, {"frequency_cm-1": 647, "symmetry": "B (⊥ b)", "relative_intensity": 71, "raman_active": true, "kinetic_energy": "O 82%", "motion": "stretches Ge–O"}, {"frequency_cm-1": 650, "symmetry": "A (∥ b)", "relative_intensity": 44, "raman_active": true, "kinetic_energy": "O 88%", "motion": "stretches Ge–O"}, {"frequency_cm-1": 680, "symmetry": "B (⊥ b)", "relative_intensity": 86, "raman_active": true, "kinetic_energy": "O 81%, Ru 19%", "motion": "stretches Ru–O"}, {"frequency_cm-1": 699, "symmetry": "B (⊥ b)", "relative_intensity": 39, "raman_active": true, "kinetic_energy": "O 83%, Ge 17%", "motion": "stretches Ge–O"}, {"frequency_cm-1": 721, "symmetry": "A (∥ b)", "relative_intensity": 40, "raman_active": true, "kinetic_energy": "O 86%", "motion": "stretches Ru–O"}, {"frequency_cm-1": 747, "symmetry": "A (∥ b)", "relative_intensity": 1, "raman_active": true, "kinetic_energy": "O 97%", "motion": "stretches Ge–O"}, {"frequency_cm-1": 791, "symmetry": "A (∥ b)", "relative_intensity": 1, "raman_active": true, "kinetic_energy": "O 98%", "motion": "stretches Ru–O"}]}}, "structure": {"cell": {"a": 7.178, "b": 11.668, "c": 5.023, "beta": 130.2}, "sites": [["La", "2a", 0, 0, 0], ["La", "2b", 0, 0.2664, 0.5], ["Ge", "2a", 0, 0.5164, 0], ["Ru", "2b", 0, 0.7232, 0.5], ["O", "4c", 0.1292, 0.8288, 0.3973], ["O", "4c", 0.1495, 0.4295, 0.9036], ["O", "4c", 0.2043, 0.5989, 0.3915], ["O", "4c", 0.2347, 0.175, 0.0744]], "relaxed_in": "r²SCAN", "starting_structure": "a guess, made by putting other elements into another crystal's structure, and relaxing or resizing it with learned potentials"}, "ground_state": {"method": "r²SCAN", "program": "dft", "energy_above_hull_meV_per_atom": 20, "magnetic_order": "antiferromagnetic"}, "notes_on_the_results": {"notes": ["The second strongest line, at 680 cm⁻¹, is 86% as strong as the strongest, so a small error could make them change places. No line or strength counts as a value, since the structure is unstable.", "The Born charges, as means over directions and each element's atoms, are 4.69 for La, 3.62 for Ge, 5.48 for Ru and −2.31 for O. A line's dipole needn't follow from the mean Born charges, since their principal values run from 3.67 to 5.44 for La, from 2.73 to 4.20 for Ge, from 4.01 to 7.03 for Ru and from −4.67 to −0.84 for O.", "An imaginary frequency means that in r²SCAN the crystal would distort along that vibration. Moving the atoms along the vibration at 66i cm⁻¹ would lower the space group to P1.", "The remaining notes are on the crystal's structure and ground state.", "Without a U, the gap in r²SCAN of a compound with moments on an open d shell can be several times too narrow.", "The ground state leaves out spin–orbit coupling, which is strong on Ru, and can change or remove the moments, and with them the order and any gap."]}, "run_times": {"this_property": ["r²SCAN finite-difference Γ-point phonons with their ground state (24 atoms, 128 k-points, spin-polarised): 26 min on 16 vCPUs (Intel Xeon).", "r²SCAN single point with Berry-phase polarisation, 37 runs (24 atoms, 180 k-points, spin-polarised): 26 s to 2.1 min each on 16 vCPUs (Intel Xeon), summing to 50 min.", "HSE06 single point (24 atoms, 24 k-points, spin-polarised): 59 s on 16 vCPUs (Intel Xeon).", "HSE06 DFPT permittivity and Born charges with their ground state (24 atoms, 24 k-points, further k-points of its own for the field's response, spin-polarised): 6.8 min on 32 vCPUs (Intel Xeon).", "Together these used 24 vCPU-hours."]}}